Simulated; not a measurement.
{"formula": "La2Pt4GeSi3", "space_group": "P-4m2", "property": "orbital make-up of the electronic states", "method": {"name": "r²SCAN, with Löwdin's projections of the states", "program": "our DFT code", "known_error": "In our tests on 61 crystals, our DFT code and VASP agreed within 0.05 eV on a centre and 1 point on a share nine times in ten, but another choice of orbitals often changes a share by 10 to 60% of itself, and typically moves a centre by 0.1 eV, or by 0.3 for an early metal's d and 0.7 for a metal's p."}, "notes": ["Our DFT code projects the states on free atoms' orbitals, made orthogonal by Löwdin's method, and our own script averages over energy, so counts and shares are approximate.", "A shell's centre is the mean energy of the middle 80% of its filled states, over all its element's atoms, and its marks are the means around their 10% and 90% points. Its count includes its share of the bonds, so a formally empty shell has one too.", "Energies are from the Fermi level, and states are counted down to −12 eV, or −17 for La 5d, Ge 4s, Ge 4p and Si 3p. A shell may have gaps between its marks, so its centre is a mean and needn't be a level. Weight in a distant band can pull a mark far out, and the centre too.", "Densities of states are of both spins, and are converged to about 5%, except beside narrow peaks and in dips. Those at the Fermi level are averaged over about 0.1 eV, so beside a steep edge they take in its tail.", "The rest of the states lies in shells that aren't named, such as most elements' outer s, or in no orbital, as between the atoms. Most metals' empty p shells aren't projected on, so their neighbours' counts and shares take in part of that weight.", "The d shell of La is wide enough to take in part of the neighbours' states, so its weight in the filled states and at the Fermi level can be too high.", "The f shell of La is empty in the free atom, so its count is mixed in from other states, and its weight in the filled states and at the Fermi level depends much on the projection.", "These states are calculated without spin–orbit coupling, which would split Pt 5d."], "structure": {"cell": {"a": 4.344, "c": 9.84}, "sites": [["La", "2g", 0, 0.5, 0.2553], ["Pt", "1a", 0, 0, 0], ["Pt", "1b", 0.5, 0.5, 0], ["Pt", "2g", 0, 0.5, 0.6245], ["Ge", "1c", 0.5, 0.5, 0.5], ["Si", "1d", 0, 0, 0.5], ["Si", "2g", 0, 0.5, 0.8739]], "relaxed_in": "r²SCAN", "starting_structure": "a calculated one from the Alexandria database"}, "values": {"filled_shells": {"La 5d": {"electrons_per_atom": 2.2, "centre_eV": -2.99, "lower_mark_eV": -8.3, "upper_mark_eV": -0.4}, "La 4f": {"electrons_per_atom": 0.2, "centre_eV": -2.39, "lower_mark_eV": -6.0, "upper_mark_eV": -0.3}, "Pt 5d": {"electrons_per_atom": 8.9, "centre_eV": -4.18, "lower_mark_eV": -6.1, "upper_mark_eV": -2.1}, "Ge 4s": {"electrons_per_atom": 1.4, "centre_eV": -9.34, "lower_mark_eV": -11.3, "upper_mark_eV": -2.9}, "Ge 4p": {"electrons_per_atom": 2.7, "centre_eV": -3.94, "lower_mark_eV": -7.7, "upper_mark_eV": -0.8}, "Si 3p": {"electrons_per_atom": 2.8, "centre_eV": -3.92, "lower_mark_eV": -6.7, "upper_mark_eV": -0.7}}, "states_at_the_fermi_level_per_eV_per_atom": 0.48, "mean_states_per_eV_per_atom_in_ranges_from_the_fermi_level": {"−1.5 to 0 eV": 0.5, "−0.3 to 0 eV": 0.44, "0 to 0.3 eV": 0.51, "0 to 1.5 eV": 0.35}, "shares_at_the_fermi_level_percent": {"La 5d": 29, "Pt 5d": 26, "Si 3p": 26, "Ge 4p": 5, "La 4f": 4, "Ge 4s": 1, "the rest": 10}, "states_at_the_fermi_level_per_eV_per_atom_of_its_element": {"La 5d": 0.69, "La 4f": 0.09, "Pt 5d": 0.31, "Ge 4s": 0.034, "Ge 4p": 0.23, "Si 3p": 0.41}}, "ground_state": {"method": "r²SCAN", "program": "our DFT code", "energy_above_hull_meV_per_atom": 7, "magnetic_order": "none"}, "notes_on_the_results": {"notes": ["Within 1.5 eV of the Fermi level the density of states, per eV and atom and averaged over about 0.1 eV, is highest (0.61) at −0.85 eV. It stays above half of that from −2.33 to +0.83 eV, which reaches beyond those 1.5 eV. Within 1.5 eV of the Fermi level it is lowest (0.22) at +1.30 eV."]}, "run_times": {"this_property": ["Our DFT code, r²SCAN single point with density of states (10 atoms, 256 k-points, 1,575-point k-mesh for the density of states): 29 s on 16 vCPUs (AMD EPYC)."]}}